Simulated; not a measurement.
{"formula": "ZrVIr", "space_group": "Imma", "property": "Bader charges", "method": {"name": "r²SCAN, with Bader's analysis of the density", "program": "our DFT code", "known_error": "In our tests on over 100 crystals, our DFT code's and VASP's mean charges of an element differed by 0.01 e in the median, and by about 0.3 e at most, in perchlorates, where our DFT code's match a calculation with all the electrons."}, "notes": ["A Bader charge is not an oxidation state: in a salt it's usually smaller, and in an alloy it also counts how the atoms share the space.", "Our own script averages the atoms' charges, and gives any maximum of the density on a bond between two like atoms of a non-metal or metalloid to those atoms.", "Electrons between the atoms, as in an electride, count as an atom's unless the density has a maximum there.", "The values leave out spin–orbit coupling."], "values": {"mean_charges_e": {"Zr": 1.53, "V": 0.54, "Ir": -2.07}, "mean_basin_volumes_Å3": {"Zr": 13.9, "V": 12.1, "Ir": 23.2}}, "structure": {"cell": {"a": 4.991, "b": 5.457, "c": 7.23}, "sites": [["Zr", "4e", 0, 0.25, 0.6231], ["V", "4c", 0.25, 0.25, 0.25], ["Ir", "4a", 0, 0, 0]], "relaxed_in": "r²SCAN", "starting_structure": "a calculated one from the Alexandria database"}, "ground_state": {"method": "r²SCAN", "program": "our DFT code", "energy_above_hull_meV_per_atom": 0, "magnetic_order": "none"}, "run_times": {"this_property": ["Our DFT code, r²SCAN single point with Bader charges (6 atoms, 10×10×10 k-mesh): 27 s on 4 vCPUs (AMD EPYC)."]}}